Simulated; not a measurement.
{"formula": "ZnSnAs2", "space_group": "I-42d", "property": "sound speeds, the Debye temperature, and rough estimates of the thermal conductivity", "method": {"name": "Christoffel's equation for sound, starting from the crystal as relaxed in LDA", "program": "dft", "run_in": "LDA", "by_quantity": ["Debye temperature, longitudinal speed of sound, transverse speed of sound: LDA, from the elastic constants"], "in_general": "The elastic constants, from strained cells in the ground state's own method, give the speeds and the Debye temperature. Cahill's model gives the conductivity of a glass, and Slack's formula a rough one for the crystal, with no scattering calculated and the anharmonicity guessed from Poisson's ratio. In our test on 51 measured crystals, with r²SCAN's elastic constants, Slack's was typically off by a factor of 2.6, either way. The ground state's own program gives the stresses. Our own scripts fit the elastic constants to them, and apply the published formulas."}, "structure": {"cell": {"a": 5.782, "c": 11.618}, "sites": [["Zn", "4a", 0, 0, 0], ["Sn", "4b", 0, 0, 0.5], ["As", "8d", 0.2229, 0.25, 0.125]], "relaxed_in": "LDA", "starting_structure": "a measured one from the Crystallography Open Database"}, "values": {"longitudinal_sound_speed_of_a_polycrystal_in_km/s": 4.43, "shear_sound_speed_of_a_polycrystal_in_km/s": 2.46, "Debye_mean_of_the_sound_speeds_in_km/s": 2.72, "highest_sound_speed_in_any_direction_in_km/s": 4.71, "lowest_sound_speed_in_any_direction_in_km/s": 1.97, "acoustic_impedance_of_a_polycrystal_in_MRayl": 25.3, "Debye_temperature_from_the_elastic_constants_in_K": 279, "least_lattice_thermal_conductivity_at_300_K_by_Cahill's_model_in_W/(m_K)": 0.58, "lattice_thermal_conductivity_at_300_K_by_Slack's_formula_in_W/(m_K)": null}, "notes_on_the_results": {"notes": ["Sound, from the elastic constants by the DFT code's LDA: in a polycrystal 4.43 km/s lengthwise and 2.46 in shear, from a bulk modulus of 65.8 GPa, a shear modulus of 34.6 GPa and a density of 5.71 g/cm³. Its acoustic impedance is 25.3 MRayl.", "The three waves' speeds in km/s are 4.09, 2.84 and 2.83 along a; 4.14, 2.83 and 2.83 along c. Over all directions they range from 1.97 to 4.71.", "Debye temperature: 279 K, from a mean speed of 2.72 km/s, which is over the single crystal's directions and weights the slowest waves most.", "Cahill's model gives 0.58 W/(m K) at 300 K for the conductivity that its lattice would have as a glass, which is roughly the least that it could have.", "In LDA it is a metal, whose electrons carry and scatter heat, so Slack's estimate is left out."]}, "run_times": {"this_calculation": ["LDA relaxation in a fixed cell for the elastic constants, 4 runs (8 atoms, 12×12×12 k-mesh): from 93 s (6 steps) to 3.5 min (5 steps) on 16 vCPUs, summing to 11 min."]}}